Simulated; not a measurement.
{"formula": "Li4Sr3Ge2N6", "space_group": "C2/m", "property": "band gap under pressure", "method": {"name": "r²SCAN, from cells of slightly less and more volume with the shape and atoms relaxed, at 0 K", "program": "dft", "known_error": "In our tests of r²SCAN on nine mostly stiff crystals without moments, the gap's dE/d ln V was on average 1.0 eV from the measured one and its dE/dP 7 meV per GPa, though a soft crystal's error per GPa can be many times that."}, "notes": ["The remaining notes are on the crystal's structure and ground state.", "The gap in r²SCAN is typically 20 to 30% too narrow, by our tests."], "caution": "Some of these results are doubtful; see the notes after them.", "values": {"gap_slope_with_pressure_meV_per_GPa": 52.7, "gap_slope_with_log_volume_eV": -4.79, "least_direct_gap_slope_with_log_volume_eV": null, "hydrostatic_bulk_modulus_GPa": 90.8}, "structure": {"cell": {"a": 6.143, "b": 9.991, "c": 6.307, "beta": 91.36}, "sites": [["Li", "8j", 0.1371, 0.3207, 0.8811], ["Sr", "2a", 0, 0, 0], ["Sr", "4h", 0, 0.1901, 0.5], ["Ge", "4i", 0.388, 0, 0.6792], ["N", "4i", 0.3014, 0, 0.3694], ["N", "8j", 0.2039, 0.3441, 0.1982]], "relaxed_in": "r²SCAN", "starting_structure": "a measured one from the Crystallography Open Database"}, "ground_state": {"method": "r²SCAN", "program": "dft", "energy_above_hull_meV_per_atom": 0, "band_gap_eV": 2.71, "magnetic_order": "none"}, "notes_on_the_results": {"notes": ["With 2% less and more volume (steps of 0.02 in ln V), and the shape and atoms relaxed, the pressure changes by +1.89 and −1.74 GPa, which is a bulk modulus of 90.8 GPa. Each 1% of volume changes a by 0.27%, b by 0.38% and c by 0.34%, and the angles too.", "The r²SCAN gap changes by +93 meV when squeezed and by −98 meV when stretched, so dE/d ln V is −4.79 eV and dE/dP is 52.7 meV per GPa.", "The least direct gap changes by +26 meV when squeezed and by −84 meV when stretched. Those make no single slope. The squeezed side alone gives a dE/d ln V of −1.31 eV and the stretched side −4.19, and neither counts as a result."]}, "run_times": {"this_property": ["r²SCAN relaxation in a fixed cell, 7 runs (15 atoms, 192 k-points): from 10 s (1 step) to 18 s (5 steps) on 16 vCPUs (AMD EPYC), summing to 95 s.", "r²SCAN single point with band energies, 3 runs (15 atoms, 48 k-points, bands at 62 k-points): 21 to 22 s each on 4 vCPUs (Intel Xeon), summing to 64 s.", "Together these used 30 vCPU-minutes."]}}